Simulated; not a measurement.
{"material": "HfSSe on MoTe₂", "family": "stacked monolayers of transition-metal dichalcogenides", "design": {"first": "MoTe2", "second": "HfSSe"}, "what": "The band offsets of one monolayer on another. The barrier for an electron is the second sheet's conduction edge less the first's, and for a hole the first's valence edge less the second's. Where a sheet's two faces are of different elements, the one named last faces the other sheet. A polar sheet's free structure may be given either way up. No sheet's stability was tested. Structures are Cartesian, in Å.", "method": "Each free sheet is relaxed in r²SCAN+rVV10 within its structure type, after a rough relaxation in PBEsol. Its band edges against the vacuum are HSE06's, with r²SCAN's shift by spin–orbit coupling. A slightly strained common cell, relaxed in r²SCAN+rVV10, adds the dipole that joining makes. It stands for a twisted or incommensurate stack, on which the spacing and binding depend. The sheets' mixing of states and screening of each other are left out, as are excitons, and an alloy is one ordered cell. All is in VASP, without spin polarisation.", "check_against_measurements": {"summary": "Five measured barriers for electrons, all between dichalcogenides of Mo, W or Pt, were missed by 0.07 eV on average, and the difference between two that share a sheet by 0.13 eV, against 0.29 for predicting no change. Three are differences of excitons' energies that neglect their binding, so are probably too small (Baranowski 2017, Catanzaro 2023, Zhao 2024), one is converted from a valence offset (Li 2021, with Goryca 2019's gaps), and the only one from tunnelling spectra was missed by 0.26 eV (Zhang 2025). No polar sheet, no sheet of Zr, Hf or Pd, and no gap or binding energy was checked.", "properties": {"barrier for electrons": {"bar": "missed, with only five measured junctions and four independent changes, where it asks for six of each (their error in a change was 0.13 eV, against 0.29 for predicting none)", "least_change_taken_as_resolved": "0.3 eV"}}, "failed": {"barrier for holes": "an error in a change of 1.12 eV, against a bar of 0.35 and 1.07 for predicting no change, mostly through three doubtful measurements among nine"}}, "first": {"name": "MoTe2", "formula": "MoTe2", "structure_type": "trigonal prisms, like MoS₂", "edges_against_the_facing_vacuum_eV": {"r2SCAN": {"valence": -5.036, "conduction": -3.867}, "HSE06": {"valence": -5.216, "conduction": -3.713}, "HSE06_with_spin_orbit_shift": {"valence": -5.084, "conduction": -3.716}}, "edges_in_this_cell's_zone": ["K", "K"], "gap_eV": 1.367, "least_direct_gap_eV": 1.367, "vacuum_rise_from_far_to_facing_side_eV": 0.0, "before_relaxing": {"symbols": ["Te", "Mo", "Te"], "cell": [[3.5894, 0.0, 0.0], [-1.7947, 3.108512, 0.0], [0.0, 0.0, 17.58497]], "positions": [[0.0, 2.072341, 7.0], [0.0, 0.0, 8.792485], [0.0, 2.072341, 10.58497]]}, "relaxed": {"symbols": ["Te", "Mo", "Te"], "cell": [[3.542262, 0.0, 0.0], [-1.771131, 3.067689, 0.0], [0.0, 0.0, 17.591053]], "positions": [[-0.0, 2.045126, 7.0], [-0.0, 0.0, 8.795526], [-0.0, 2.045126, 10.591053]]}}, "second": {"name": "HfSSe", "formula": "HfSeS", "structure_type": "octahedra, like CdI₂", "edges_against_the_facing_vacuum_eV": {"r2SCAN": {"valence": -6.143, "conduction": -4.984}, "HSE06": {"valence": -6.394, "conduction": -4.838}, "HSE06_with_spin_orbit_shift": {"valence": -6.246, "conduction": -4.835}}, "edges_in_this_cell's_zone": ["Γ", "M"], "gap_eV": 1.411, "least_direct_gap_eV": 2.289, "vacuum_rise_from_far_to_facing_side_eV": 0.069, "before_relaxing": {"symbols": ["S", "Hf", "Se"], "cell": [[3.6465, 0.0, 0.0], [-1.82325, 3.157962, 0.0], [0.0, 0.0, 17.129279]], "positions": [[-0.0, 2.105308, 7.0], [0.0, 0.0, 8.438812], [1.82325, 1.052654, 10.129279]]}, "relaxed": {"symbols": ["S", "Hf", "Se"], "cell": [[3.689182, 0.0, 0.0], [-1.844591, 3.194925, 0.0], [0.0, 0.0, 16.992775]], "positions": [[-0.0, 2.12995, 7.0], [-0.0, 0.0, 8.385896], [1.844591, 1.064975, 9.992775]]}}, "alignment": "type II, with electrons in HfSSe and holes in MoTe₂, 0.38 eV apart", "barriers_from_first_into_second_eV": {"electron": -0.985, "hole": 1.028}, "stack": {"principal_strains": [[0.0003, 0.0003], [-0.0003, -0.0003]], "spacing_A": 3.662, "rigid_binding_meV_per_A2": 15.67, "rise_of_second_sheet_by_the_dipole_eV": 0.134, "before_relaxing": {"symbols": ["Te", "Mo", "Te", "Te", "Mo", "Te", "Te", "Mo", "Te", "Te", "Mo", "Te", "Te", "Mo", "Te", "Te", "Mo", "Te", "Te", "Mo", "Te", "Te", "Mo", "Te", "Te", "Mo", "Te", "Te", "Mo", "Te", "Te", "Mo", "Te", "Te", "Mo", "Te", "Te", "Mo", "Te", "S", "Hf", "Se", "S", "Hf", "Se", "S", "Hf", "Se", "S", "Hf", "Se", "S", "Hf", "Se", "S", "Hf", "Se", "S", "Hf", "Se", "S", "Hf", "Se", "S", "Hf", "Se", "S", "Hf", "Se", "S", "Hf", "Se", "S", "Hf", "Se"], "cell": [[12.775755, 0.0, 0.0], [-6.387877, 11.064128, 0.0], [0.0, 0.0, 24.012828]], "positions": [[-1.474125, 8.794563, 7.0], [-2.948251, 10.213041, 8.795526], [-1.474125, 8.794563, 10.591053], [1.965501, 7.943476, 7.0], [0.491375, 9.361954, 8.795526], [1.965501, 7.943476, 10.591053], [5.405127, 7.09239, 7.0], [3.931002, 8.510868, 8.795526], [5.405127, 7.09239, 10.591053], [8.844754, 6.241303, 7.0], [7.370628, 7.659781, 8.795526], [8.844754, 6.241303, 10.591053], [-0.491375, 5.390216, 7.0], [-1.965501, 6.808694, 8.795526], [-0.491375, 5.390216, 10.591053], [2.948251, 4.539129, 7.0], [1.474126, 5.957607, 8.795526], [2.948251, 4.539129, 10.591053], [6.387878, 3.688043, 7.0], [4.913752, 5.106521, 8.795526], [6.387878, 3.688043, 10.591053], [9.827504, 2.836956, 7.0], [8.353378, 4.255434, 8.795526], [9.827504, 2.836956, 10.591053], [0.491375, 1.985869, 7.0], [-0.98275, 3.404347, 8.795526], [0.491375, 1.985869, 10.591053], [3.931002, 1.134782, 7.0], [2.456876, 2.55326, 8.795526], [3.931002, 1.134782, 10.591053], [7.370628, 0.283696, 7.0], [5.896502, 1.702174, 8.795526], [7.370628, 0.283696, 10.591053], [4.422377, 10.496737, 7.0], [9.336129, 0.851087, 8.795526], [4.422377, 10.496737, 10.591053], [-4.913752, 9.64565, 7.0], [0.0, 0.0, 8.795526], [-4.913752, 9.64565, 10.591053], [4.568585, 7.546085, 17.012828], [3.503939, 9.390107, 15.626932], [2.439293, 7.546085, 14.020053], [7.762524, 5.702064, 17.012828], [6.697878, 7.546085, 15.626932], [5.633231, 5.702064, 14.020053], [-1.819292, 7.546085, 17.012828], [-2.883938, 9.390107, 15.626932], [-3.948585, 7.546085, 14.020053], [1.374646, 5.702064, 17.012828], [0.31, 7.546085, 15.626932], [-0.754646, 5.702064, 14.020053], [4.568585, 3.858043, 17.012828], [3.503939, 5.702064, 15.626932], [2.439293, 3.858043, 14.020053], [7.762524, 2.014021, 17.012828], [6.697878, 3.858043, 15.626932], [5.633231, 2.014021, 14.020053], [10.956462, 0.17, 17.012828], [9.891816, 2.014021, 15.626932], [8.82717, 0.17, 14.020053], [-1.819292, 3.858043, 17.012828], [-2.883939, 5.702064, 15.626932], [8.82717, 3.858043, 14.020053], [1.374646, 2.014021, 17.012828], [0.31, 3.858043, 15.626932], [-0.754646, 2.014021, 14.020053], [4.568585, 0.17, 17.012828], [3.503939, 2.014021, 15.626932], [2.439292, 0.17, 14.020053], [1.374646, 9.390107, 17.012828], [6.697877, 0.17, 15.626932], [-0.754646, 9.390107, 14.020053], [-5.013231, 9.390107, 17.012828], [0.31, 0.17, 15.626932], [5.633231, 9.390107, 14.020053]]}, "relaxed": {"symbols": ["Te", "Mo", "Te", "Te", "Mo", "Te", "Te", "Mo", "Te", "Te", "Mo", "Te", "Te", "Mo", "Te", "Te", "Mo", "Te", "Te", "Mo", "Te", "Te", "Mo", "Te", "Te", "Mo", "Te", "Te", "Mo", "Te", "Te", "Mo", "Te", "Te", "Mo", "Te", "Te", "Mo", "Te", "S", "Hf", "Se", "S", "Hf", "Se", "S", "Hf", "Se", "S", "Hf", "Se", "S", "Hf", "Se", "S", "Hf", "Se", "S", "Hf", "Se", "S", "Hf", "Se", "S", "Hf", "Se", "S", "Hf", "Se", "S", "Hf", "Se", "S", "Hf", "Se"], "cell": [[12.775755, 0.0, 0.0], [-6.387877, 11.064128, 0.0], [0.0, 0.0, 24.248234]], "positions": [[-1.474245, 8.794427, 7.000242], [-2.94894, 10.213343, 8.796318], [-1.477254, 8.792021, 10.588671], [1.965327, 7.943571, 7.0001], [0.489843, 9.362789, 8.794468], [1.962446, 7.94616, 10.585206], [5.40528, 7.092521, 7.000466], [3.930942, 8.511668, 8.795602], [5.404018, 7.094978, 10.593143], [8.844556, 6.241342, 7.000332], [7.370895, 7.659615, 8.796775], [8.844459, 6.236855, 10.592602], [-0.491321, 5.390258, 7.0], [-1.966172, 6.807686, 8.794397], [-0.489905, 5.387756, 10.583328], [2.94832, 4.539022, 7.000107], [1.474676, 5.957997, 8.793436], [2.951612, 4.542585, 10.587742], [6.387867, 3.688042, 7.000163], [4.915007, 5.107244, 8.795307], [6.388833, 3.688418, 10.595764], [9.827463, 2.836747, 7.000339], [8.353534, 4.254415, 8.795601], [9.829043, 2.834842, 10.593288], [0.491332, 1.985613, 7.000654], [-0.982444, 3.402967, 8.794767], [0.495221, 1.986151, 10.59217], [3.930845, 1.134821, 7.000466], [2.457803, 2.553702, 8.795581], [3.932184, 1.13513, 10.594705], [7.370647, 0.283783, 7.000265], [5.896258, 1.702736, 8.795763], [7.367252, 0.284607, 10.593952], [4.422547, 10.49673, 7.000765], [9.335399, 0.850686, 8.796045], [4.420816, 10.498528, 10.594894], [-4.913897, 9.645754, 7.000879], [9.6e-05, -0.000222, 8.797393], [-4.914014, 9.644616, 10.596086], [4.569968, 7.545011, 17.24784], [3.503643, 9.390284, 15.860602], [2.441899, 7.544088, 14.260087], [7.762283, 5.702884, 17.246717], [6.697542, 7.546522, 15.860318], [5.633692, 5.699238, 14.251001], [-1.819817, 7.546871, 17.247707], [-2.884401, 9.389546, 15.860444], [-3.94867, 7.549203, 14.252525], [1.374434, 5.70183, 17.246808], [0.309503, 7.545922, 15.861007], [-0.756125, 5.703852, 14.26113], [4.569493, 3.858103, 17.247799], [3.503886, 5.702796, 15.861026], [2.436925, 3.854398, 14.256823], [7.762467, 2.013376, 17.247368], [6.697849, 3.858275, 15.862018], [5.63367, 2.013204, 14.249499], [10.956289, 0.169867, 17.246918], [9.892214, 2.013831, 15.86139], [8.82971, 0.169991, 14.250742], [-1.819851, 3.858204, 17.248095], [-2.883553, 5.701741, 15.861022], [8.825152, 3.859877, 14.250782], [1.373749, 2.012465, 17.247879], [0.310546, 3.858061, 15.860902], [-0.758019, 2.014199, 14.253036], [4.568075, 0.171202, 17.246735], [3.503663, 2.014124, 15.86111], [2.438903, 0.169897, 14.249444], [1.376058, 9.391286, 17.247987], [6.697516, 0.169674, 15.861595], [-0.751429, 9.392589, 14.255741], [-5.012707, 9.391265, 17.248234], [0.310347, 0.169954, 15.859718], [5.63449, 9.388774, 14.249653]]}}, "run_times": ["r²SCAN+rVV10 relaxation of a free sheet in VASP, on 9×9 k-points, 2 runs (3 atoms): 271 to 1,118 s each on 16 vCPUs (AMD EPYC, Intel Xeon).", "r²SCAN and HSE06 bands of a free sheet in VASP, on 18×18 k-points (3 atoms): 262 s on 16 vCPUs (Intel Xeon).", "r²SCAN bands of a free sheet with spin–orbit coupling in VASP, on 36×36 k-points (3 atoms): 440 s on 16 vCPUs (Intel Xeon).", "r²SCAN and HSE06 bands of a free sheet in VASP, on 12×12 k-points (3 atoms): 145 s on 16 vCPUs (Intel Xeon).", "r²SCAN bands of a free sheet with spin–orbit coupling in VASP, on 24×24 k-points (3 atoms): 318 s on 16 vCPUs (Intel Xeon).", "r²SCAN+rVV10 search for the stack's spacing in VASP, on 2×2 k-points (75 atoms): 2,017 s on 60 vCPUs (AMD EPYC).", "r²SCAN+rVV10 relaxation of the stack in VASP, on 2×2 k-points (75 atoms): 1,210 s on 60 vCPUs (AMD EPYC).", "r²SCAN+rVV10 energy and dipole of the stack in VASP, on 2×2 k-points (75 atoms): 1,539 s on 60 vCPUs (AMD EPYC).", "r²SCAN+rVV10 energy and dipole of the stack's lower sheet in VASP, on 2×2 k-points (39 atoms): 505 s on 60 vCPUs (AMD EPYC).", "r²SCAN+rVV10 energy and dipole of the stack's upper sheet in VASP, on 2×2 k-points (36 atoms): 512 s on 60 vCPUs (Intel Xeon)."]}